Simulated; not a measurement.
{"fragment": "MoO", "formula": "MoO", "face": "tetragonal MoSi₂(112)", "about": "Part of a network of reactions for the thermal atomic layer deposition of MoSi2 on itself. The slab was cut from the crystal at rev-vdW-DF2's lattice (a = 3.215, c = 7.867 Å), and is 8.3 Å thick, with its lowest 57% of atoms held and Si outermost. In rev-vdW-DF2 it had the lowest surface energy of 19 endings of 9 low-index faces that aren't polar, each in its smallest cell, at chemical potentials midway between those of the film's equilibria with its two neighbouring solids. In rev-vdW-DF2's tests of this slab with Cl, CO and an adatom, a finer k-mesh than the energies' moved an energy of adsorption by up to 0.02 eV (1.8%), a wider cell (where the site was the same) by 0.03 eV (2.3%), and more held layers by 0.09 eV (7.4%), where the percentages are of those energies' mean size. Its outer atoms shift off their symmetric places, in patterns that lie within 0.02 eV a cell of one another. The film is taken to be this form of the crystal, though it may grow in another, or be amorphous.", "method": "Plane-wave PAW DFT. rev-vdW-DF2 made the structures and vibrations, from starts that learned potentials proposed, and r²SCAN+rVV10, optB88-vdW and RPBE are single points on those structures. optB88-vdW is close kin to rev-vdW-DF2, so their agreement shows little, and RPBE has no dispersion, so it binds large fragments too weakly. A star marks what is adsorbed. Each fragment is alone in its cell on a clean face, where a film that grows is crowded and rough. Energies are electronic, with no zero-point energy unless they say so. The slab is Mo24Si60, with its lowest 48 atoms held, in a cell of 1.24 nm² by 25 Å, with a dipole correction. Its k-mesh is 2×2 shifted for structures and 3×3 for energies, which are extrapolated from a Gaussian smearing of 0.2 eV. Each energy had a search for lower electronic states. rev-vdW-DF2's also tested for a magnet, and the other methods have spin only where it found one. Free molecules and solids were relaxed in rev-vdW-DF2 too, in cells and meshes of their own, and each method has one cutoff for them and the slab. Atoms count as bonded within 1.22 times the sum of their covalent radii plus 0.1 Å, and hollows of different stacking aren't told apart. Wavenumbers are with the slab held still, so by the reduced mass the stretch of a bond to one of its atoms is too low, by up to about half where that atom is much the lighter.", "search": "The learned potential PET-MAD relaxed 40 starts, which were made by docking it at random sites. It then tried 16 changes to the lowest. Another learned potential relaxed 48 more starts. DFT relaxed 4 of the proposed structures.", "known_errors": ["Against 9 binding energies of H, O and small molecules on Ru, Rh and Ir, derived from measurements, the mean absolute error was 0.33 eV (29% of the mean size) in rev-vdW-DF2, 0.49 (43%) in r²SCAN+rVV10, 0.33 (29%) in optB88-vdW and 0.29 (25%) in RPBE. In rev-vdW-DF2, all of them were too strong. RPBE's error is mostly that of NH₃ and two alkanes, which it binds too weakly or not at all. In rev-vdW-DF2, 7 differences between them of over 0.2 eV (0.61 on average) were 25% off, and 100% had the right sign. So rev-vdW-DF2 missed our pass mark (0.2 eV and 25%, with differences under 50% off and 85% right in sign). Trends between faces are barely tested. No measured case had a halogen, a precursor or a large ligand, or was on Mo or a compound.", "In all 26 whole reactions that were checked against tabulated enthalpies (of metal halides, carbonyls and RuO₄), all four methods put the way from the gaseous precursor to the film too far uphill, by a mean 1.6 to 1.9 eV a molecule (47% to 57% of the mean size). Their spread doesn't show this error, and how it's shared among the steps is unknown.", "A random 75 early fragments were searched again, about three times as hard and from another seed. In rev-vdW-DF2 that found a state over 0.1 eV lower (3% of a mean formation energy) in 6 of them, by at most 0.8 eV. The larger ones among them had had about 50 to 65 starts on PET-MAD, where later ones have 112."], "formation_energy_eV": {"reaction": "Mo(solid) + H2O(g) → MoO* + H2(g)", "rev-vdW-DF2": -0.62, "r²SCAN+rVV10": -0.74, "optB88-vdW": -0.71, "RPBE": -0.55, "range": "0.19 eV, 29% of their mean size (0.12 eV without RPBE)", "signs": "agree"}, "in_rev-vdW-DF2": {"bonded": "Mo to 2 Mo and 5 Si; O to 1 Si", "bonds_to_the_slab_Å": {"Mo1–Si(s)": [2.5, 2.51, 2.52, 2.52, 2.57], "Mo1–Mo(s)": [3.09, 3.34], "O2–Si(s)": [1.69]}, "own_bonds_Å": {"Mo1–O2": 1.97}, "bader_charge_e": -0.82, "bader_charges_e": {"Mo1": 0.51, "O2": -1.32}, "work_function_eV": {"clean": 4.58, "with_it": 4.65}, "d_band_centre_of_the_bonded_atoms_when_clean_eV": -0.28, "largest_move_of_a_slab_atom_Å": 0.42, "poses_and_their_eV_above_it_on_the_structures_mesh": [["Mo to 2 Mo and 5 Si; O to 1 Si", 0.0], ["Mo to 2 Mo and 5 Si", 0.06], ["Mo to 2 Mo and 5 Si; O to 1 Si", 0.9]], "structure_Å": "Mo1 0.00 0.00 0.72; O2 -1.61 0.64 1.65; Si(s) 0.17 -0.05 -1.77; Mo(s) -0.61 2.37 -1.17; Mo(s) 2.63 -0.83 -1.16; Si(s) -1.47 -1.62 -0.52; Si(s) 1.75 1.47 -0.32; Si(s) -2.33 0.92 0.14; Si(s) 0.90 -2.27 0.07"}, "run_times": ["a search for a fragment's poses with the learned potential PET-MAD (86 atoms): 172 s on 16 vCPUs (AMD EPYC).", "relaxations with a learned potential, and not DFT (86 atoms): 7 s on one shared H100.", "rev-vdW-DF2 relaxation of a slab, 5 runs (84 to 86 atoms): 23 to 146 s each on 16 vCPUs (AMD EPYC).", "rev-vdW-DF2 single point on a slab, with a search for lower electronic states, 4 runs (84 to 86 atoms): 16 to 330 s each on 16 vCPUs (AMD EPYC).", "r²SCAN+rVV10 single point on a slab, with a search for lower electronic states, 2 runs (84 to 86 atoms): 92 to 123 s each on 16 vCPUs (AMD EPYC).", "optB88-vdW single point on a slab, with a search for lower electronic states, 2 runs (84 to 86 atoms): 29 to 40 s each on 16 vCPUs (AMD EPYC).", "RPBE single point on a slab, with a search for lower electronic states, 2 runs (84 to 86 atoms): 41 to 42 s each on 16 vCPUs (AMD EPYC).", "rev-vdW-DF2 force constants of an adsorbate by finite differences in the DFT code (86 atoms): 123 s on 16 vCPUs (AMD EPYC)."]}